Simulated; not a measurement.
{"formula": "La2ScCu2", "space_group": "P4/mbm", "property": "electric field gradients and quadrupole couplings", "method": {"name": "r²SCAN", "program": "dft", "known_error": "In our tests on 74 crystals, 83 quadrupole couplings of various elements lay typically 10% from the measured ones, and within 25% four times in five, though small ones can be far off."}, "notes": ["The gradients are for atoms at rest. Vzz is the tensor's principal value of largest size. A coupling is the size of eQVzz/h, for the isotope's tabulated quadrupole moment Q (Stone, IAEA, INDC(NDS)-0833, 2021)."], "caution": "Some of these results are doubtful; see the notes after them.", "values": {"sites": {"La": {"Vzz_1e21_V_per_m2": -4.34, "asymmetry": 0.12, "isotope": "139La", "quadrupole_coupling_size_MHz": 21.6, "highest_NQR_line_MHz": 4.62}, "Sc": {"Vzz_1e21_V_per_m2": -0.19, "asymmetry": 0.0, "isotope": "45Sc", "quadrupole_coupling_size_MHz": 0.997, "highest_NQR_line_MHz": 0.214}, "Cu": {"Vzz_1e21_V_per_m2": 6.7, "asymmetry": 0.4, "Vzz_axis": "along c", "isotope": "63Cu", "quadrupole_coupling_size_MHz": 35.6, "highest_NQR_line_MHz": 18.3}}}, "structure": {"cell": {"a": 7.974, "c": 3.864}, "sites": [["La", "4g", 0.1787, 0.6787, 0], ["Sc", "2b", 0, 0, 0.5], ["Cu", "4h", 0.3823, 0.8823, 0.5]], "relaxed_in": "r²SCAN", "starting_structure": "a calculated one from the Alexandria database"}, "ground_state": {"method": "r²SCAN", "program": "dft", "energy_above_hull_meV_per_atom": 97, "magnetic_order": "none"}, "notes_on_the_results": {"notes": ["By Löwdin's projections, Cu's d orbitals hold 9.69 electrons, and dxy + dx²−y² − (dxz + dyz)/2 − dz² is −0.01, with z along the axis of Vzz. These counts move charge from anions to cations, so they compare only between sites with like neighbours, and to about 0.03 electron. A positive imbalance makes Vzz more positive, but uneven p orbitals, which aren't counted, often outweigh it.", "At La and Sc, a coarser mesh of k-points may change the gradient by up to a quarter, or by 0.04 × 10²¹ V/m² where it is small."]}, "run_times": {"this_property": ["r²SCAN single point with electric field gradients, 2 runs (10 atoms): 19 s (792 k-points) and 27 s (1,664 k-points) on 16 vCPUs (Intel Xeon).", "r²SCAN single point (10 atoms, 350 k-points): 24 s on 4 vCPUs (AMD EPYC).", "Together these used 14 vCPU-minutes."]}}